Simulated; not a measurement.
{"formula": "Pd2BiSb", "space_group": "Pbcm", "property": "Bader charges", "method": {"name": "r²SCAN, with Bader's analysis of the density", "program": "our DFT code", "known_error": "In our tests on over 100 crystals, our DFT code's and VASP's mean charges of an element differed by 0.01 e in the median, and by about 0.3 e at most, in perchlorates, where our DFT code's match a calculation with all the electrons."}, "notes": ["A Bader charge is not an oxidation state: in a salt it's usually smaller, and in an alloy it also counts how the atoms share the space.", "Our own script averages the atoms' charges, and gives any maximum of the density on a bond between two like atoms of a non-metal or metalloid to those atoms.", "Electrons between the atoms, as in an electride, count as an atom's unless the density has a maximum there.", "The values leave out spin–orbit coupling."], "structure": {"cell": {"a": 8.365, "b": 7.234, "c": 5.719}, "sites": [["Pd", "4c", 0.1089, 0.25, 0], ["Pd", "4c", 0.6426, 0.25, 0], ["Bi", "4d", 0.377, 0.0901, 0.25], ["Sb", "4d", 0.1253, 0.5755, 0.25]], "relaxed_in": "r²SCAN", "starting_structure": "a calculated one from the Alexandria database"}, "values": {"mean_charges_e": {"Pd": -0.42, "Bi": 0.42, "Sb": 0.42}, "mean_basin_volumes_Å3": {"Pd": 19.1, "Bi": 25.4, "Sb": 22.8}}, "ground_state": {"method": "r²SCAN", "program": "our DFT code", "energy_above_hull_meV_per_atom": 0, "magnetic_order": "none"}, "run_times": {"this_property": ["Our DFT code, r²SCAN single point with Bader charges (16 atoms, 280 k-points): 21 s on 16 vCPUs (AMD EPYC)."]}}